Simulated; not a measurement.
{"formula": "Hf6FeSb2", "space_group": "P-62m", "property": "orbital make-up of the electronic states", "method": {"name": "r²SCAN, with Löwdin's projections of the states", "program": "our DFT code", "known_error": "In our tests on 61 crystals, our DFT code and VASP agreed within 0.05 eV on a centre and 1 point on a share nine times in ten, but another choice of orbitals often changes a share by 10 to 60% of itself, and typically moves a centre by 0.1 eV, or by 0.3 for an early metal's d and 0.7 for a metal's p."}, "notes": ["Our DFT code projects the states on free atoms' orbitals, made orthogonal by Löwdin's method, and our own script averages over energy, so counts and shares are approximate.", "A shell's centre is the mean energy of the middle 80% of its filled states, over all its element's atoms, and its marks are the means around their 10% and 90% points. Its count includes its share of the bonds, so a formally empty shell has one too.", "Energies are from the Fermi level, and states are counted down to −12 eV, or −17 for Hf 5d, Sb 5s and Sb 5p. A shell may have gaps between its marks, so its centre is a mean and needn't be a level. Weight in a distant band can pull a mark far out, and the centre too.", "Densities of states are of both spins, and are converged to about 5%, except beside narrow peaks and in dips. Those at the Fermi level are averaged over about 0.1 eV, so beside a steep edge they take in its tail.", "The rest of the states lies in shells that aren't named, such as most elements' outer s, or in no orbital, as between the atoms. Most metals' empty p shells aren't projected on, so their neighbours' counts and shares take in part of that weight.", "These states are calculated without spin–orbit coupling, which would split Hf 5d and Sb 5p.", "The remaining notes are on the crystal's structure and ground state.", "r²SCAN can give a metal moments that are too large, or that the real one lacks, and can choose the wrong order."], "caution": "The crystal's structure or ground state is in some doubt; see the notes after the results.", "structure": {"cell": {"a": 7.702, "c": 3.605}, "sites": [["Hf", "3f", 0.3971, 0, 0], ["Hf", "3g", 0.7598, 0, 0.5], ["Fe", "1a", 0, 0, 0], ["Sb", "2d", "1/3", "2/3", 0.5]], "relaxed_in": "r²SCAN", "starting_structure": "a calculated one from the Materials Project"}, "values": {"filled_shells": {"Hf 5d": {"electrons_per_atom": 3.1, "centre_eV": -1.96, "lower_mark_eV": -5.2, "upper_mark_eV": -0.4}, "Fe 3d": {"electrons_per_atom": 6.8, "centre_eV": -2.18, "lower_mark_eV": -3.1, "upper_mark_eV": -0.7}, "Sb 5s": {"electrons_per_atom": 1.4, "centre_eV": -10.59, "lower_mark_eV": -11.5, "upper_mark_eV": -7.4}, "Sb 5p": {"electrons_per_atom": 3.6, "centre_eV": -3.94, "lower_mark_eV": -5.9, "upper_mark_eV": -1.6}}, "states_at_the_fermi_level_per_eV_per_atom": 0.54, "mean_states_per_eV_per_atom_in_ranges_from_the_fermi_level": {"−1.5 to 0 eV": 0.9, "−0.3 to 0 eV": 0.69, "0 to 0.3 eV": 0.57, "0 to 1.5 eV": 0.66}, "shares_at_the_fermi_level_percent": {"Hf 5d": 75, "Fe 3d": 15, "Sb 5p": 2, "the rest": 8}, "states_at_the_fermi_level_per_eV_per_atom_of_its_element": {"Hf 5d": 0.61, "Fe 3d": 0.75, "Sb 5s": 0.004, "Sb 5p": 0.049}}, "ground_state": {"method": "r²SCAN", "program": "our DFT code", "energy_above_hull_meV_per_atom": 0, "magnetic_order": "antiferromagnetic"}, "notes_on_the_results": {"notes": ["Within 1.5 eV of the Fermi level the density of states, per eV and atom and averaged over about 0.1 eV, is highest (1.14) at −1.40 eV. It stays above half of that from −2.98 to −0.03 eV, which reaches beyond those 1.5 eV. Within 1.5 eV of the Fermi level it is lowest (0.53) at +0.10 eV.", "The remaining notes are on the crystal's structure and ground state.", "In its magnetic order, a distortion shifts atoms by up to 0.07 Å, which is averaged out in the structure that is given."]}, "run_times": {"this_property": ["Our DFT code, r²SCAN single point with density of states (36 atoms, 150 k-points, 486-point k-mesh for the density of states, spin-polarised): 37 min on 16 vCPUs (AMD EPYC)."]}}